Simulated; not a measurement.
{"formula": "C6H14N4O4S", "space_group": "C2/c", "property": "spin–orbit splittings at the band edges", "method": {"name": "r²SCAN with spin–orbit coupling", "program": "dft", "known_error": "In our tests on 11 semiconductors with no atom heavier than tellurium, r²SCAN's split-off energies were typically 5% under the measured ones (in Carrier and Wei, arXiv:cond-mat/0403409), while its gaps are usually too narrow, and its spin splittings have had only one test against measurement (Sakano et al., arXiv:1205.3005)."}, "notes": ["The bands, and so the gap, were made self-consistent with spin–orbit coupling, with no atom moved.", "The crystal has an inversion, which with time reversal keeps every level twofold, so no band's spins are split.", "Coordinates of k are in the reciprocal axes of the conventional cell.", "The remaining notes are on the crystal's structure and ground state.", "In a crystal of molecules, the gap in r²SCAN+rVV10 was typically 35 to 45% narrower than by G₀W₀ in our tests."], "values": {"r²SCAN_gap_without_the_coupling_eV": 5.25, "r²SCAN_gap_with_the_coupling_eV": 5.25, "valence_top_at": "zone-boundary point k = (0.5, 0.5, −0.5)", "conduction_bottom_at": "zone-boundary point k = (0.5, 0.5, −0.5)", "valence_spin_splitting_meV": 0, "valence_spin_splitting_coefficient_α_eV_Å": 0, "conduction_spin_splitting_meV": 0, "conduction_spin_splitting_coefficient_α_eV_Å": 0}, "structure": {"cell": {"a": 8.602, "b": 5.482, "c": 20.614, "beta": 99.85}, "sites": [["C", "8f", 0.0108, 0.1012, 0.1183], ["C", "8f", 0.0709, 0.2876, 0.345], ["C", "8f", 0.1048, 0.0503, 0.9285], ["H", "8f", 0.0676, 0.3005, 0.561], ["H", "8f", 0.0856, 0.0195, 0.6526], ["H", "8f", 0.0888, 0.1949, 0.0895], ["H", "8f", 0.1202, 0.3517, 0.9864], ["H", "8f", 0.1389, 0.1944, 0.3119], ["H", "8f", 0.152, 0.3976, 0.3795], ["H", "8f", 0.1586, 0.3735, 0.2049], ["O", "8f", 0.1402, 0.2542, 0.7782], ["O", "8f", 0.2452, 0.0117, 0.4446], ["N", "8f", 0.0471, 0.2505, 0.9523], ["N", "8f", 0.0496, 0.4496, 0.1915], ["S", "4e", 0, 0.614, 0.25]], "relaxed_in": "r²SCAN+rVV10", "starting_structure": "a measured one from the Crystallography Open Database"}, "ground_state": {"method": "r²SCAN+rVV10", "program": "dft", "energy_above_hull_meV_per_atom": 143, "magnetic_order": "none"}, "notes_on_the_results": {"notes": ["Without the coupling, neither edge is a threefold level that lies clear of the other bands, so no split-off energy is given.", "The remaining notes are on the crystal's structure and ground state.", "Its volume ends 6% smaller than in the measured structure from which it began. The calculation leaves out thermal and zero-point expansion."]}, "run_times": {"this_property": ["r²SCAN single point, 2 runs (58 atoms): 12 s (21 k-points) and 28 s (100 k-points) on 4 vCPUs.", "r²SCAN single point with band energies, 2 runs (58 atoms, 21 k-points): 30 s (bands at 45 k-points) and 70 s (bands at 58 k-points) on 4 vCPUs.", "r²SCAN+SOC single point with band energies (58 atoms, 21 k-points, with a search for the band edges over many further k-points): 55 s on 16 vCPUs (Intel Xeon).", "Together these used 24 vCPU-minutes."]}}